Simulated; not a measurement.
{"material": "amorphous SiO₂/largely crystalline HfO₂ with an oxide layer of 75% Ge and 25% Pm", "family": "dipole layers between amorphous silica and largely crystalline hafnia", "design": {"dopant": "Ge", "codopant": "Pm", "share": 25}, "added_cations_1e14_per_cm2": {"Ge": 5.44, "Pm": 1.81}, "method": "Learned potentials made this structure. NEP89 quenched the two films, and PET-MAD relaxed them, and then, with every mass set to 25 u, melted the middle of the stack at 5000 K, held it at 3200 K for 4.5 ps, cooled it to 1400 K in 9 ps and then to 100 K, and relaxed it. r²SCAN in our DFT code at 500 eV (PAW, Γ point, dipole correction) then relaxed it for up to 12 steps, towards 0.12 eV/Å. Atoms tagged 0 stayed where the potentials put them, and those tagged 2 moved as one body. The undoped stacks' and crystalline oxides' values were calculated beforehand in our DFT code, with the same PAW files. A threshold shift is the vacuum step of a blank, which is the same stack with a layer of HfO₂, less this stack's. The learned potential is poor for open 4f shells, so it melted La in place of Pm, and only the DFT relaxation tells the two apart. There Pm is trivalent, with its 4f electrons held in the core, so their levels are left out of the gap.", "check_against_measurements": "This method missed its check: for six elements, differences between mean shifts were 0.32 V off, where 0.25 was allowed and predicting no change gives 0.44. That supports a large change's direction, and not its size. The other quantities are unchecked. No measured shift was compared for Ge. No measured shift was compared for Pm.", "limits": "There is no silicon channel, gate metal or fixed charge, and the layer was put at the interface by hand. The potentials have no explicit long-range electrostatics. PET-MAD's energies favour large dipoles more than r²SCAN's do, so it probably exaggerates differences between layers. The slab's free faces can set its gap. The melt's height is fixed by an assumed volume for each oxide, which the added thickness mostly repeats.", "note": "This is one small glass. Its step scatters from glass to glass by 0.6 to 1.2 V, depending on the layer, so only the mean of many is a prediction. A state's shares are as our DFT code divides it among the atoms, and another division would give other shares.", "caution": "Some of these results are doubtful; see the notes after them.", "zero_of_the_shifts": "The blank only adds HfO₂ to HfO₂, which should shift nothing, yet its vacuum step lies 0.26 ± 0.05 V from that of the stack with no layer, for an unknown cause. So the zero of these shifts is unsure by about that much, and those from the blank were mostly more negative than the measured ones. This layer's mean shift is negative from the blank and positive from the stack with no layer, so the calculation doesn't show which way it moves a threshold.", "threshold_shift_of_all_cells_V": {"mean": -0.128, "standard_error": 0.075, "cells": 126, "mean_from_the_stack_with_no_layer": 0.147}, "r2SCAN": {"vacuum_step_hafnia_less_silica_eV": -1.355, "slab_gap_eV": 4.022, "highest_filled_state_shares": {"O": 0.95, "Si": 0.0, "Hf": 0.05, "Ge": 0.0, "Pm": 0.0}, "lowest_empty_state_shares": {"O": 0.59, "Si": 0.01, "Hf": 0.12, "Ge": 0.26, "Pm": 0.03}, "threshold_shift_V": -0.29, "largest_force_left_eV_per_angstrom": 0.064, "dopants": {"Ge": {"effective_coordination_number": 3.95, "oxygen_bond_angstrom": 1.755, "share_of_its_oxygens_on_Si": 0.3, "share_of_its_oxygens_on_Hf": 0.65}, "Pm": {"effective_coordination_number": 4.77, "oxygen_bond_angstrom": 2.347, "share_of_its_oxygens_on_Si": 0.45, "share_of_its_oxygens_on_Hf": 0.55}}, "Si_O_Si_bridges": 39, "oxygens_on_one_Si": 17, "O_O_bonds": 0}, "structure_from_the_learned_potentials": {"cell_angstrom": [10.5, 10.5, 29.0], "elements": "O Si Si O O Si Si O O Si O O Si O O O O O Si O O O O O O O O O Si O O Si O O O Si Si O O O Si O O O Si O O Si O O Si Si Si O Si O O O O Si O O Si Si Si O Si Si O O O O O O Hf O Hf Hf O O O O Hf Hf O Hf O O O O O O Hf Hf O O Hf Hf O O Hf O O Hf Hf O O O O Hf Hf O O Hf O O Hf O O O O O Hf O O Hf O Hf O Hf O O O O Hf O O O Hf O O O O Hf Ge O O O O Pm O O Ge O Ge Ge O O Pm Ge O O O Ge O O O", "tags": "01110100000101101000111101010101000000001111011110100011100101011101100111221122212122111222121122112212222111121121112212121211122222121122112111111111111111111111111", "positions_angstrom": [[0.079, 10.281, 7.541], [4.994, 6.306, 13.193], [8.402, 5.246, 10.527], [0.994, 3.83, 9.723], [1.404, 2.57, 7.337], [6.999, 3.219, 8.987], [5.028, 10.358, 6.905], [2.867, 2.865, 5.227], [10.083, 4.404, 7.56], [9.795, 4.608, 5.949], [2.537, 8.238, 8.309], [7.101, 1.809, 9.797], [1.362, 2.436, 5.715], [6.39, 9.295, 18.977], [8.557, 8.182, 11.648], [9.0, 10.304, 5.381], [8.01, 6.608, 9.732], [5.268, 10.115, 8.484], [1.043, 3.939, 8.137], [8.203, 4.44, 5.598], [6.311, 8.487, 10.222], [3.992, 9.814, 10.882], [9.868, 5.327, 11.163], [8.573, 9.177, 9.076], [4.459, 1.349, 6.601], [9.483, 2.896, 17.725], [0.972, 0.906, 5.325], [4.811, 9.934, 14.335], [0.024, 10.211, 5.903], [1.316, 6.512, 10.009], [4.045, 9.175, 6.372], [4.619, 4.539, 10.634], [6.815, 3.069, 7.381], [0.403, 8.743, 5.382], [2.076, 5.134, 7.742], [9.358, 0.05, 8.593], [3.682, 5.298, 7.964], [0.218, 3.483, 5.188], [10.279, 6.094, 5.499], [7.656, 1.917, 5.262], [5.931, 8.79, 14.219], [0.581, 6.274, 14.084], [7.475, 4.935, 11.826], [3.835, 3.3, 11.297], [0.621, 7.326, 6.122], [3.806, 5.426, 9.555], [5.008, 5.579, 11.774], [5.156, 9.511, 9.937], [7.48, 9.317, 14.153], [2.228, 7.192, 5.911], [7.554, 8.256, 18.745], [4.264, 2.882, 6.073], [7.805, 0.562, 6.127], [8.265, 0.832, 7.672], [8.293, 1.396, 10.823], [5.782, 3.975, 9.69], [8.299, 4.076, 9.409], [6.435, 10.212, 6.122], [4.238, 3.925, 7.33], [0.896, 5.128, 10.722], [4.31, 6.599, 7.21], [0.715, 9.032, 9.988], [3.308, 7.849, 6.92], [2.598, 3.294, 12.386], [1.119, 7.819, 9.035], [9.603, 0.939, 9.932], [7.058, 3.302, 5.81], [7.927, 8.16, 10.151], [5.802, 7.713, 12.992], [5.545, 3.432, 5.193], [0.199, 7.421, 7.706], [8.777, 2.521, 11.847], [2.223, 9.448, 19.332], [8.882, 3.997, 14.099], [4.217, 3.868, 22.286], [0.335, 3.87, 23.76], [4.447, 9.083, 19.388], [0.474, 10.118, 15.0], [5.633, 5.622, 21.803], [3.103, 5.617, 21.998], [2.777, 0.366, 23.809], [4.231, 2.12, 17.897], [6.881, 2.116, 23.386], [5.852, 5.695, 19.696], [8.354, 5.618, 21.998], [6.882, 9.116, 23.386], [7.002, 4.014, 16.455], [2.139, 0.033, 16.161], [9.764, 3.876, 20.138], [8.026, 7.366, 23.81], [5.586, 3.87, 23.758], [5.63, 2.12, 21.801], [2.356, 5.671, 14.972], [1.632, 9.115, 23.388], [6.986, 3.947, 19.31], [4.443, 3.918, 19.914], [1.632, 5.616, 23.389], [4.218, 7.368, 22.287], [1.914, 1.856, 12.322], [10.126, 8.66, 15.947], [1.632, 2.117, 23.386], [0.336, 0.37, 23.76], [2.553, 7.282, 16.065], [9.469, 3.867, 22.286], [9.468, 7.369, 22.286], [0.335, 7.372, 23.762], [0.381, 2.121, 21.803], [0.499, 0.486, 18.276], [9.63, 0.405, 20.267], [3.413, 8.985, 15.584], [0.099, 5.636, 19.591], [3.104, 9.116, 21.998], [7.497, 7.618, 17.19], [0.09, 2.064, 19.613], [8.027, 0.366, 23.809], [2.03, 2.264, 19.464], [0.231, 9.322, 19.644], [1.741, 2.552, 17.06], [2.776, 7.364, 23.811], [3.103, 2.119, 21.997], [4.446, 7.224, 20.12], [8.353, 9.118, 21.998], [2.996, 3.824, 18.223], [2.778, 3.866, 23.812], [8.586, 6.343, 15.497], [9.467, 0.368, 22.285], [4.4, 0.493, 20.086], [5.49, 2.14, 19.525], [7.406, 6.964, 19.706], [4.217, 0.368, 22.285], [5.585, 0.372, 23.759], [0.383, 5.622, 21.804], [8.354, 2.118, 21.996], [5.585, 7.371, 23.762], [2.521, 0.643, 18.051], [0.382, 9.121, 21.802], [10.171, 7.445, 20.239], [3.103, 3.714, 13.896], [6.882, 5.616, 23.388], [5.632, 9.12, 21.803], [4.012, 9.606, 17.51], [1.878, 5.205, 19.034], [8.028, 3.866, 23.811], [6.452, 6.107, 16.148], [8.46, 9.553, 12.721], [0.425, 4.391, 15.727], [3.44, 4.542, 16.398], [5.679, 5.38, 14.395], [9.985, 6.217, 17.78], [4.918, 2.981, 15.157], [9.079, 8.807, 18.439], [10.052, 10.063, 13.143], [7.686, 3.194, 17.842], [7.622, 0.17, 11.65], [9.277, 7.496, 16.86], [7.752, 3.537, 12.858], [2.031, 9.364, 13.989], [5.505, 7.873, 15.529], [1.764, 10.162, 11.739], [0.184, 2.749, 16.321], [6.387, 2.742, 13.505], [3.492, 6.616, 13.658], [6.952, 1.66, 18.232], [9.79, 5.331, 14.67], [10.233, 1.477, 15.292], [1.731, 4.645, 12.005], [5.431, 5.914, 17.788]]}, "structure_after_r2SCAN": {"cell_angstrom": [10.5, 10.5, 29.0], "elements": "O Si Si O O Si Si O O Si O O Si O O O O O Si O O O O O O O O O Si O O Si O O O Si Si O O O Si O O O Si O O Si O O Si Si Si O Si O O O O Si O O Si Si Si O Si Si O O O O O O Hf O Hf Hf O O O O Hf Hf O Hf O O O O O O Hf Hf O O Hf Hf O O Hf O O Hf Hf O O O O Hf Hf O O Hf O O Hf O O O O O Hf O O Hf O Hf O Hf O O O O Hf O O O Hf O O O O Hf Ge O O O O Pm O O Ge O Ge Ge O O Pm Ge O O O Ge O O O", "tags": "01110100000101101000111101010101000000001111011110100011100101011101100111221122212122111222121122112212222111121121112212121211122222121122112111111111111111111111111", "positions_angstrom": [[0.079, 10.281, 7.541], [5.077, 6.491, 13.122], [8.412, 5.293, 10.514], [1.004, 3.843, 9.727], [1.404, 2.57, 7.337], [7.006, 3.28, 8.979], [5.028, 10.358, 6.905], [2.867, 2.865, 5.227], [10.083, 4.404, 7.56], [9.795, 4.608, 5.949], [2.537, 8.238, 8.309], [7.119, 1.886, 9.804], [1.362, 2.436, 5.715], [6.505, 9.745, 18.827], [8.601, 8.259, 11.662], [9.0, 10.304, 5.381], [7.999, 6.665, 9.757], [5.268, 10.115, 8.484], [1.043, 3.939, 8.137], [8.203, 4.44, 5.598], [6.317, 8.564, 10.26], [3.935, 9.84, 10.852], [9.877, 5.359, 11.152], [8.582, 9.192, 9.084], [4.459, 1.349, 6.601], [9.642, 3.349, 17.666], [0.972, 0.906, 5.325], [4.909, 10.178, 14.201], [0.024, 10.211, 5.903], [1.314, 6.532, 9.997], [4.045, 9.175, 6.372], [4.659, 4.631, 10.638], [6.815, 3.069, 7.381], [0.403, 8.743, 5.382], [2.076, 5.134, 7.742], [9.358, 0.05, 8.593], [3.682, 5.298, 7.964], [0.218, 3.483, 5.188], [10.279, 6.094, 5.499], [7.656, 1.917, 5.262], [6.003, 9.012, 14.133], [0.653, 6.611, 13.942], [7.483, 4.975, 11.805], [3.903, 3.405, 11.351], [0.621, 7.326, 6.122], [3.795, 5.456, 9.554], [5.084, 5.726, 11.722], [5.128, 9.533, 9.941], [7.574, 9.472, 14.124], [2.228, 7.192, 5.911], [7.696, 8.731, 18.61], [4.264, 2.882, 6.073], [7.805, 0.562, 6.127], [8.265, 0.832, 7.672], [8.32, 1.475, 10.814], [5.796, 4.054, 9.669], [8.309, 4.141, 9.379], [6.435, 10.212, 6.122], [4.238, 3.925, 7.33], [0.908, 5.152, 10.721], [4.31, 6.599, 7.21], [0.745, 9.08, 9.987], [3.308, 7.849, 6.92], [2.653, 3.376, 12.431], [1.118, 7.848, 9.04], [9.608, 0.984, 9.908], [7.058, 3.302, 5.81], [7.928, 8.211, 10.182], [5.879, 7.901, 12.937], [5.545, 3.432, 5.193], [0.199, 7.421, 7.706], [8.812, 2.581, 11.862], [2.356, 9.95, 19.24], [9.025, 4.26, 14.032], [4.384, 4.388, 22.212], [0.503, 4.391, 23.687], [4.575, 9.58, 19.288], [0.574, 10.52, 14.859], [5.8, 6.143, 21.73], [3.27, 6.138, 21.924], [2.944, 0.887, 23.735], [4.418, 2.616, 17.778], [7.048, 2.637, 23.313], [6.004, 6.198, 19.629], [8.522, 6.139, 21.925], [7.049, 9.637, 23.313], [7.1, 4.398, 16.428], [2.212, 0.411, 16.059], [9.927, 4.384, 20.059], [8.194, 7.887, 23.737], [5.753, 4.391, 23.685], [5.797, 2.641, 21.727], [2.41, 6.027, 14.919], [1.799, 9.636, 23.314], [7.14, 4.45, 19.248], [4.586, 4.415, 19.849], [1.799, 6.137, 23.315], [4.386, 7.889, 22.214], [1.971, 1.933, 12.346], [10.231, 9.064, 15.808], [1.799, 2.638, 23.313], [0.503, 0.891, 23.686], [2.618, 7.675, 15.944], [9.636, 4.388, 22.213], [9.635, 7.89, 22.213], [0.502, 7.893, 23.689], [0.548, 2.642, 21.729], [0.638, 0.996, 18.195], [9.793, 0.918, 20.193], [3.498, 9.372, 15.488], [0.247, 6.14, 19.513], [3.271, 9.637, 21.925], [7.628, 8.033, 17.075], [0.261, 2.57, 19.544], [8.194, 0.887, 23.736], [2.201, 2.753, 19.36], [0.355, 9.829, 19.544], [1.904, 2.984, 16.946], [2.944, 7.885, 23.737], [3.27, 2.64, 21.924], [4.606, 7.735, 20.046], [8.521, 9.639, 21.925], [3.147, 4.3, 18.165], [2.945, 4.387, 23.738], [8.694, 6.679, 15.404], [9.635, 0.889, 22.212], [4.561, 0.983, 20.014], [5.629, 2.629, 19.464], [7.557, 7.454, 19.598], [4.384, 0.889, 22.212], [5.752, 0.892, 23.686], [0.55, 6.143, 21.73], [8.521, 2.639, 21.923], [5.752, 7.892, 23.688], [2.647, 1.109, 17.914], [0.549, 9.642, 21.729], [10.322, 7.953, 20.154], [3.176, 3.843, 13.914], [7.05, 6.137, 23.314], [5.8, 9.641, 21.73], [4.134, 10.07, 17.397], [2.016, 5.684, 18.946], [8.195, 4.387, 23.737], [6.568, 6.468, 16.085], [8.544, 9.67, 12.683], [0.528, 4.782, 15.649], [3.555, 4.989, 16.323], [5.761, 5.628, 14.369], [10.126, 6.677, 17.692], [5.008, 3.414, 15.189], [9.211, 9.292, 18.321], [10.128, 10.273, 13.024], [7.845, 3.64, 17.816], [7.65, 0.244, 11.629], [9.391, 7.892, 16.716], [7.852, 3.646, 12.893], [2.127, 9.695, 13.886], [5.546, 8.151, 15.462], [1.799, 10.282, 11.678], [0.32, 3.137, 16.25], [6.526, 2.912, 13.661], [3.561, 6.798, 13.538], [7.157, 2.108, 18.284], [9.877, 5.655, 14.546], [10.339, 1.86, 15.238], [1.74, 4.691, 12.013], [5.555, 6.336, 17.729]]}, "notes_on_the_results": {"known_limit": "Where our DFT code holds a lanthanide's 4f shell in the core, it uses pslibrary's PAW files with an added f projector. That projector was set by agreement with VASP, so a repeat in VASP isn't wholly independent. "}, "run_times": ["melt and quench of 2 cells with the learned potential PET-MAD, 64 runs (167 atoms): 2,065 to 4,726 s each on 4 vCPUs (AMD EPYC, Intel Xeon).", "r²SCAN relaxation in our DFT code, 127 runs (167 atoms): 105 to 1,175 s each on 16 vCPUs (AMD EPYC, Intel Xeon).", "HSE06 single point in our DFT code, 4 runs (167 atoms): 451 to 855 s each on 16 vCPUs (AMD EPYC)."]}